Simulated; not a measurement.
{"formula": "K3Si(NO3)F6", "space_group": "P6_3/mmc", "property": "Bader charges", "method": {"name": "r²SCAN, with Bader's analysis of the density", "program": "our DFT code", "known_error": "In our tests on over 100 crystals, our DFT code's and VASP's mean charges of an element differed by 0.01 e in the median, and by about 0.3 e at most, in perchlorates, where our DFT code's match a calculation with all the electrons."}, "notes": ["A Bader charge is not an oxidation state: in a salt it's usually smaller, and in an alloy it also counts how the atoms share the space.", "Our own script averages the atoms' charges, and gives any maximum of the density on a bond between two like atoms of a non-metal or metalloid to those atoms.", "The remaining notes are on the crystal's structure and ground state.", "The gap in r²SCAN is typically 20 to 30% too narrow, by our tests."], "structure": {"cell": {"a": 5.588, "c": 14.282}, "sites": [["K", "2b", 0, 0, 0.25], ["K", "4f", "1/3", "2/3", 0.5902], ["Si", "2a", 0, 0, 0], ["N", "2c", "1/3", "2/3", 0.25], ["O", "6h", 0.4629, 0.9258, 0.25], ["F", "12k", 0.1431, 0.2862, 0.0684]], "relaxed_in": "r²SCAN", "starting_structure": "a calculated one from the Materials Project"}, "values": {"mean_charges_e": {"K": 0.91, "Si": 3.41, "N": 0.91, "O": -0.6, "F": -0.87}, "mean_basin_volumes_Å3": {"K": 18.6, "Si": 2.3, "N": 5.7, "O": 15.1, "F": 14.0}}, "ground_state": {"method": "r²SCAN", "program": "our DFT code", "energy_above_hull_meV_per_atom": 0, "magnetic_order": "none"}, "run_times": {"this_property": ["Our DFT code, r²SCAN single point with Bader charges (28 atoms, 147 k-points): 33 s on 4 vCPUs (AMD EPYC)."]}}